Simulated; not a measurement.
{"formula": "Na2NiOsO6", "space_group": "P2_1/c", "property": "relaxed structure and formation energy", "method": {"name": "r²SCAN+U (U = 2.4 eV on Ni)", "program": "dft", "known_error": "On oxides and halides with a U in our tests, it missed measured formation enthalpies by 0.03 eV per atom and volumes by 1% on average. Its competing phases and elements may have used any of our builds. Put on one zero, their energies agreed within 0.13 meV per atom in nine of ten, but about one magnetic run in fifty ended in another state."}, "notes": ["A learned potential took the relaxation's first steps, and DFT finished it. No distortion of lower symmetry was looked for, except any that an order of spins or orbitals brings, so the crystal may be unstable against one.", "The values with spin–orbit coupling rest on a further run, with no atom moved and the spins started along c. All the others leave it out.", "The hull is built from a list of measured and predicted phases of these elements, in the same method. Most of those were relaxed by a learned potential and then loosely by DFT, which in a few left the potential's cell as it was.", "The energies of the metals with a U, and of O₂, F₂ and Cl₂, each have a shift that is fitted to measured formation enthalpies.", "A label such as O1 counts that element's sites, in the structure's order.", "The formation energy is relative to bcc Na, Ni's fitted energy, hcp Os and O₂'s fitted energy.", "Our list of phases has no other structure of this formula, so none was compared.", "Its gap is called direct or indirect in the zone of the magnetic cell, which is twice as large as the crystal's primitive cell and folds its bands.", "In our tests on oxides of divalent Mn or Ni, the gap in r²SCAN with a U was mostly too narrow, by up to 1.8 eV.", "With spin–orbit coupling a gap in r²SCAN+U is usually too narrow, so it needn't be nearer the real one than the gap without.", "r²SCAN+U can choose the wrong magnetic order, or give one to a crystal that really has none."], "caution": "Some of these results are doubtful; see the notes after them.", "structure": {"cell": {"a": 5.304, "b": 5.389, "c": 9.231, "beta": 125.03}, "sites": [["Na", "4e", 0.2405, 0.0409, 0.7493], ["Ni", "2a", 0, 0, 0], ["Os", "2d", 0.5, 0, 0.5], ["O", "4e", 0.1817, 0.1962, 0.4621], ["O", "4e", 0.2671, 0.72, 0.46], ["O", "4e", 0.3385, 0.0163, 0.2621]], "relaxed_in": "r²SCAN+U (U = 2.4 eV on Ni)", "before_relaxation": {"source": "a calculated one from the Open Quantum Materials Database", "space_group": "P2_1/c", "cell": {"a": 5.276, "b": 5.374, "c": 9.232, "beta": 124.81}, "sites": [["Na", "4e", 0.2402, 0.0442, 0.7492], ["Ni", "2a", 0, 0, 0], ["Os", "2d", 0.5, 0, 0.5], ["O", "4e", 0.1728, 0.1934, 0.4612], ["O", "4e", 0.269, 0.7133, 0.4591], ["O", "4e", 0.3387, 0.0169, 0.2606]]}}, "values": {"formation_energy_eV_per_atom": -1.439, "energy_above_hull_meV_per_atom": 8, "band_gap_eV": 1.26, "gap_is_direct": false, "least_direct_gap_eV": 1.3, "density_g_per_cm3": 6.01, "volume_Å3_per_atom": 10.8, "magnetic_order": "antiferromagnetic", "kind_of_order_is_decided_in_this_method": true, "net_moment_μB_per_formula_unit": 0.0, "formation_energy_with_spin_orbit_eV_per_atom": -1.438, "band_gap_with_spin_orbit_eV": 1.13, "dimensions_of_bonding": 3, "is_polar": false, "nearest_neighbours_Å": {"Os–O": 1.85, "Ni–O": 2.02, "Na–O": 2.32}, "neighbours": {"Na": "10 O (8 at 2.32 to 2.63 and 2 at 3.03 to 3.04 Å) [2 more O at 3.25 Å]", "Ni": "6 O (2 at 2.02, 2 at 2.03 and 2 at 2.04 Å) [NiO₆ octahedron]", "Os": "6 O at 1.85 Å [OsO₆ octahedron]", "O1": "1 Os at 1.85 Å, 1 Ni at 2.03 Å (Os–O–Ni 154°) and 3 Na (1 at 2.33, 1 at 2.58 and 1 at 2.62 Å)", "O2": "1 Os at 1.85 Å, 1 Ni at 2.04 Å (Os–O–Ni 153°) and 3 Na (1 at 2.34, 1 at 2.58 and 1 at 2.63 Å)", "O3": "1 Os at 1.85 Å, 1 Ni at 2.02 Å (Os–O–Ni 155°) and 4 Na (2 at 2.32 to 2.43 and 2 at 3.03 to 3.04 Å)"}, "shortest_distances_of_other_pairs_Å": {"Na–Ni": 3.11, "Na–Os": 3.12, "Na–Na": 3.72, "Ni–Os": 3.78}, "lowest_mixture_of_other_formulas": [{"formula": "Na2OsO5", "space_group": "Cc", "share_of_atoms": 0.8, "formation_energy_eV_per_atom": -1.502, "structure_is_from": "Alexandria"}, {"formula": "NiO", "space_group": "Fm-3m", "share_of_atoms": 0.2, "formation_energy_eV_per_atom": -1.234, "structure_is_from": "the Materials Project"}], "energy_above_that_mixture_meV_per_atom": 8}, "notes_on_the_results": {"notes": ["Through its 10 O, Na shares faces with 2 Na, 2 Ni and 2 Os, edges with 4 Na, 2 Ni and 2 Os, and corners with 8 Na. Through its 6 O, Ni shares faces with 4 Na, edges with 4 Na, and corners with 6 Os. Through its 6 O, Os shares faces with 4 Na, edges with 4 Na, and corners with 6 Ni.", "Occupations of the d shells' natural orbitals, out of 1 for each spin, with U = 2.4 eV on Ni: Ni, majority 0.99 × 3, 0.98 × 2 and minority 0.98 × 3, 0.15 × 2.", "Its band edges weren't searched for again with spin–orbit coupling, so its gap with that may be too wide."]}, "run_times": {"relaxation_and_ground_state": ["The learned potential PET-OMat, first guess at the structure, which DFT may not use (20 atoms): 10 s on 4 vCPUs (Intel Xeon).", "r²SCAN+U single point, 4 runs (20 atoms): from 14 s (36 k-points, spin-polarised) to 26 s (48 k-points, spin-polarised, light settings) on 4 vCPUs (Intel Xeon), summing to 82 s.", "r²SCAN+U single point, 9 runs (spin-polarised): from 9 s (20 atoms, 48 k-points, light settings) to 33 s (40 atoms, 96 k-points) on 16 vCPUs, summing to 3.0 min.", "r²SCAN+U relaxation, 2 runs (spin-polarised): 19 s (20 atoms, 36 k-points, 6 steps) and 40 s (40 atoms, 24 k-points, 5 steps) on 16 vCPUs (Intel Xeon).", "r²SCAN+U single point with band energies, 3 runs (40 atoms, spin-polarised): from 28 s (18 k-points, bands at 13 k-points) to 87 s (96 k-points, bands at 72 k-points) on 16 vCPUs (Intel Xeon), summing to 3.2 min.", "r²SCAN+U+SOC single point with band energies (40 atoms, 18 k-points, bands at 13 k-points): 81 s on 16 vCPUs (Intel Xeon).", "Together these used 2.4 vCPU-hours."]}}